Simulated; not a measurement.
{"formula": "WMo2S6", "space_group": "P3m1", "property": "spontaneous polarisation and its reversal", "method": {"name": "r²SCAN+rVV10, with a search for a non-polar structure from which the Berry phase could be followed, at 0 K", "program": "The DFT code, with our own scripts for that search", "known_error": "In our tests on eight crystals a second program repeated the reference's energy within about 4 meV per atom, but those references all had sound paths to their crystals, and lay less than 200 meV per atom above them."}, "notes": ["The reference was relaxed with its symmetry held, and is given with its own axes, origin and order of sites.", "References were sought only in the crystal's primitive cell. An antipolar order that needs a larger cell wasn't tried, and could lie far lower, even below the crystal.", "The values leave out spin–orbit coupling."], "caution": "Some of these results are doubtful; see the notes after them.", "values": {"spontaneous_polarisation_μC_per_cm2": null, "switching_barrier_upper_bound_meV_per_atom": null, "polar_well_depth_upper_bound_meV_per_atom": null, "ideal_switching_field_upper_bound_MV_per_cm": null, "reference_energy_above_the_crystal_meV_per_atom": 98.1, "reference_structure": {"space_group": "R-3m", "cell": {"a": 3.181, "c": 55.714}, "sites": [["W", "3a", 0, 0, 0], ["Mo", "6c", 0, 0, 0.2224], ["S", "6c", 0, 0, 0.083], ["S", "6c", 0, 0, 0.1388], ["S", "6c", 0, 0, 0.3052]]}}, "structure": {"cell": {"a": 3.171, "c": 19.266}, "sites": [["W", "1a", 0, 0, 0], ["Mo", "1a", 0, 0, 0.3538], ["Mo", "1b", "1/3", "2/3", 0.6765], ["S", "1a", 0, 0, 0.5958], ["S", "1a", 0, 0, 0.7573], ["S", "1b", "1/3", "2/3", 0.0811], ["S", "1b", "1/3", "2/3", 0.273], ["S", "1b", "1/3", "2/3", 0.4346], ["S", "1b", "1/3", "2/3", 0.9189]], "relaxed_in": "r²SCAN+rVV10", "starting_structure": "a calculated one from the Alexandria database"}, "ground_state": {"method": "r²SCAN+rVV10", "program": "dft", "energy_above_hull_meV_per_atom": 8, "magnetic_order": "none"}, "notes_on_the_results": {"notes": ["No polarisation or barrier is given. The reference is a non-polar structure halfway to the reversed crystal, but it has no gap, or one under 0.15 eV, in r²SCAN+rVV10 (whose gaps are usually too narrow). Each atom is taken straight to a nearby place of its kind in the reversed copy, so routes on which a group turns far, and most on which layers slide, aren't tried.", "With no path to it, a reference this high says little of how firmly the crystal is polar, and no depth is given for the polar well.", "The remaining notes are on the crystal's structure and ground state.", "At its size, the gap in r²SCAN+rVV10 is typically 20 to 40% too narrow, by our tests, and can be under half the real one."]}, "run_times": {"this_property": ["r²SCAN+rVV10 relaxation, 3 runs (9 atoms): from 13 s (56 k-points, 12 steps) to 26 s (640 k-points, 4 steps) on 16 vCPUs (AMD EPYC), summing to 55 s."]}}